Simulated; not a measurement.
{"formula": "Rb2MgIBr3", "space_group": "Immm", "property": "orbital make-up of the electronic states", "method": {"name": "r²SCAN+rVV10, with Löwdin's projections of the states", "program": "our DFT code", "known_error": "In our tests on 61 crystals, our DFT code and VASP agreed within 0.05 eV on a centre and 1 point on a share nine times in ten, but another choice of orbitals often changes a share by 10 to 60% of itself, and typically moves a centre by 0.1 eV, or by 0.3 for an early metal's d and 0.7 for a metal's p."}, "notes": ["Our DFT code projects the states on free atoms' orbitals, made orthogonal by Löwdin's method, and our own script averages over energy, so counts and shares are approximate.", "A shell's centre is the mean energy of the middle 80% of its filled states, over all its element's atoms, and its marks are the means around their 10% and 90% points. Its count includes its share of the bonds, so a formally empty shell has one too.", "Energies are from the valence-band top, and states are counted down to −17 eV. A shell may have gaps between its marks, so its centre is a mean and needn't be a level. Weight in a distant band can pull a mark far out, and the centre too.", "The shares of the highest filled and the lowest empty state are means over any states that are degenerate with them. Those within 0.3 eV can differ, since a flatter band nearby can outweigh that state.", "These states are calculated without spin–orbit coupling, which would split Br 4p, I 5p and Rb 4p.", "The remaining notes are on the crystal's structure and ground state.", "The gap of a halide in r²SCAN+rVV10 is typically 25 to 35% too narrow, by our tests.", "With spin–orbit coupling a gap in r²SCAN+rVV10 is usually too narrow, so it needn't be nearer the real one than the gap without."], "caution": "Some of these results are doubtful; see the notes after them.", "values": {"filled_shells": {"Rb 4p": {"electrons_per_atom": 6.0, "centre_eV": -9.66, "lower_mark_eV": -9.7, "upper_mark_eV": -9.6}, "I 5p": {"electrons_per_atom": 5.7, "centre_eV": -1.26, "lower_mark_eV": -3.0, "upper_mark_eV": -0.3}, "Br 4p": {"electrons_per_atom": 5.8, "centre_eV": -1.31, "lower_mark_eV": -2.7, "upper_mark_eV": -0.4}}, "shares_within_0.3_eV_of_the_valence_band_top_percent": {"Br 4p": 51, "I 5p": 48, "the rest": 1}, "shares_within_0.3_eV_of_the_conduction_band_bottom_percent": {"Br 4p": 8, "I 5p": 1, "the rest": 91}, "shares_of_the_highest_filled_state_percent": {"I 5p": 54, "Br 4p": 45, "the rest": 1}, "shares_of_the_lowest_empty_state_percent": {"Br 4p": 5, "the rest": 95}}, "structure": {"cell": {"a": 5.305, "b": 5.683, "c": 16.98}, "sites": [["Rb", "4i", 0, 0, 0.3548], ["Mg", "2a", 0, 0, 0], ["I", "2d", 0.5, 0, 0.5], ["Br", "2b", 0, 0.5, 0.5], ["Br", "4i", 0, 0, 0.1575]], "relaxed_in": "r²SCAN+rVV10", "starting_structure": "a calculated one from the Alexandria database"}, "ground_state": {"method": "r²SCAN+rVV10", "program": "our DFT code", "energy_above_hull_meV_per_atom": 66, "magnetic_order": "none"}, "notes_on_the_results": {"notes": ["The highest energy at which Rb 4p holds most of the states is −9.57 eV, and the next band begins 5.25 eV above that.", "The rest of the states lies in shells that aren't named, such as most elements' outer s, or in no orbital, as between the atoms. At the conduction-band bottom it is so large that the named shells are a poor description. Most metals' empty p shells aren't projected on, so their neighbours' counts and shares take in part of that weight."]}, "run_times": {"this_property": ["Our DFT code, r²SCAN+rVV10 single point with density of states (7 atoms, 5×5×5 k-mesh, 11×11×11 k-mesh for the density of states): 28 s on 16 vCPUs (Intel Xeon)."]}}